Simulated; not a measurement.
{"formula": "TiNbAlC", "space_group": "P-3m1", "property": "optical response and colour of a metal", "method": {"name": "r²SCAN", "program": "dft", "known_error": "In our tests on 21 metals, its reflectance near 633 nm missed the measured one by 4 percentage points in the median, but by 19 to 28 in copper, TiN and AuAl₂, and in an earlier test by 38 in VN."}, "notes": ["The spectrum is that of independent particles, without local fields or spin–orbit coupling. The free electrons' damping isn't calculated, but taken as 0.1 eV. The transitions between bands are smeared by 0.1 eV, and their lifetimes, which would smooth peaks and dips, are left out.", "A reflectance is a flat surface's at normal incidence, and the colour is that of its mirror reflection in daylight. They and ε are means over polarisations. The film is free-standing and has that mean ε, and the sunlight is AM1.5G. The sphere is far smaller than the wavelength, and a value for a range is a mean over photon energy. The dip is the lowest clear local minimum from 390 to 750 nm, and its place is only rough.", "The lowest plasmon is taken as the first energy at which ε₁ rises through zero with an ε₂ under 2, or under 5 if that zero is sharp. The strongest peak of energy loss can lie far higher. Over 8 eV ε₁ often grazes zero, so the plasmon can be many eV wide, and another zero could have counted. Its energy hasn't been tested against measurement."], "values": {"unscreened_plasma_energy_of_free_electrons_eV": 3.25, "least_unscreened_plasma_energy_over_polarisations_eV": 1.28, "polarisation_of_plasmon_and_onset": "across c", "lowest_plasmon_eV": 17.9, "interband_onset_eV": null, "reflectance_percent": {"450 nm": 46, "550 nm": 42, "633 nm": 48, "650 nm": 49}, "permittivity_at_633_nm": {"ε1": 2.8, "ε2": 17}, "dip_in_reflectance": {"wavelength_nm": 530, "reflectance_percent": 42}, "interband_ε2": {"0.5 eV": 42, "0.75 eV": 37, "1 eV": 34, "1.25 eV": 30, "1.5 eV": 23, "2 eV": 16, "3 eV": 15, "5 eV": 14}, "colour_CIELAB": {"L*": 72, "a*": 5, "b*": -2, "C*": 5}, "sunlight_absorbed_by_an_opaque_piece_percent": 48, "daylight_through_a_10_nm_film_percent": 30, "width_of_hyperbolic_range_eV": 0.01, "absorption_of_a_small_sphere_in_water_um2_per_um3": {"400 to 700 nm": 13, "700 to 1350 nm": 5.2}, "mean_interband_ε2_from_800_to_2500_nm": 33}, "structure": {"cell": {"a": 3.078, "c": 13.867}, "sites": [["Ti", "2d", "1/3", "2/3", 0.0823], ["Nb", "2d", "1/3", "2/3", 0.4092], ["Al", "2d", "1/3", "2/3", 0.7541], ["C", "1a", 0, 0, 0], ["C", "1b", 0, 0, 0.5]], "relaxed_in": "r²SCAN", "starting_structure": "a calculated one from the Materials Project"}, "ground_state": {"method": "r²SCAN", "program": "dft", "energy_above_hull_meV_per_atom": 21, "magnetic_order": "none"}, "notes_on_the_results": {"notes": ["The free electrons' plasma energy is 3.25 eV (3.9 across c and 1.3 along c). The plasmon is given for light polarised across c, where the crystal conducts best. That polarisation's ε₁ first rises through zero at 0.88 eV, but with an ε₂ of 38 that is too damped to count as a plasmon. The lowest zero that is sharp, or has little loss, is the plasmon at 17.90 eV.", "Up to 8 eV, the mean ε₂ of the transitions between bands has local peaks of 42 at 0.5 eV and 17 at 2.8 eV. For light polarised across c, the ε₂ of the transitions between bands is already over 1 at 0.3 eV, the lowest energy that is looked at, so no onset is given. A clear window, in which it stays under 1 just above the plasmon, is looked for only where the plasmon lies under 5 eV.", "The absorption of a small sphere of it in water has no strong, clear peak between 0.5 and 5 eV, but rises to 38 μm² per μm³ by 5 eV. The sphere's plasmon needs ε₁ near −3.5 and a small ε₂.", "From 0.3 eV, the lowest energy that is looked at, to 0.88 eV, ε₁ is negative for one polarisation and positive for another, and that is the widest of several such stretches. But to count as hyperbolic it has to be larger in size than ε₂ in both, and no such range is 0.05 eV wide. Within that stretch it comes nearest at 0.30 eV, where ε is −86 + 81i across c and 45 + 39i along c."]}, "run_times": {"this_property": ["r²SCAN single point with independent-particle optics (8 atoms, 784 k-points, 90 bands, k·p interpolation between the k-points): 40 s on 4 vCPUs (Intel Xeon 6975P-C)."]}}